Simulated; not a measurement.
{"formula": "Ca5Au2Sb5", "space_group": "C2/m", "property": "orbital make-up of the electronic states", "method": {"name": "r²SCAN+rVV10, with Löwdin's projections of the states", "program": "our DFT code", "known_error": "In our tests on 61 crystals, our DFT code and VASP agreed within 0.05 eV on a centre and 1 point on a share nine times in ten, but another choice of orbitals often changes a share by 10 to 60% of itself, and typically moves a centre by 0.1 eV, or by 0.3 for an early metal's d and 0.7 for a metal's p."}, "notes": ["Our DFT code projects the states on free atoms' orbitals, made orthogonal by Löwdin's method, and our own script averages over energy, so counts and shares are approximate.", "A shell's centre is the mean energy of the middle 80% of its filled states, over all its element's atoms, and its marks are the means around their 10% and 90% points. Its count includes its share of the bonds, so a formally empty shell has one too.", "Energies are from the Fermi level, and states are counted down to −12 eV, or −17 for Sb 5s and Sb 5p. A shell may have gaps between its marks, so its centre is a mean and needn't be a level. Weight in a distant band can pull a mark far out, and the centre too.", "Densities of states are of both spins, and are converged to about 5%, except beside narrow peaks and in dips. Those at the Fermi level are averaged over about 0.1 eV, so beside a steep edge they take in its tail.", "The rest of the states lies in shells that aren't named, such as most elements' outer s, or in no orbital, as between the atoms. Most metals' empty p shells aren't projected on, so their neighbours' counts and shares take in part of that weight.", "The empty d shell of Ca is projected on for the shares, and not for the counts.", "The d shell of Ca is wide enough to take in part of the neighbours' states, so its weight at the Fermi level can be too high.", "These states are calculated without spin–orbit coupling, which would split Au 5d and Sb 5p."], "values": {"filled_shells": {"Au 5d": {"electrons_per_atom": 9.8, "centre_eV": -5.18, "lower_mark_eV": -5.9, "upper_mark_eV": -3.8}, "Sb 5s": {"electrons_per_atom": 1.8, "centre_eV": -9.47, "lower_mark_eV": -10.9, "upper_mark_eV": -5.1}, "Sb 5p": {"electrons_per_atom": 4.4, "centre_eV": -2.62, "lower_mark_eV": -5.5, "upper_mark_eV": -0.9}}, "states_at_the_fermi_level_per_eV_per_atom": 0.31, "mean_states_per_eV_per_atom_in_ranges_from_the_fermi_level": {"−1.5 to 0 eV": 0.4, "−0.3 to 0 eV": 0.27, "0 to 0.3 eV": 0.25, "0 to 1.5 eV": 0.36}, "shares_at_the_fermi_level_percent": {"Sb 5p": 59, "Ca 3d": 29, "Au 5d": 3, "Sb 5s": 1, "the rest": 7}, "states_at_the_fermi_level_per_eV_per_atom_of_its_element": {"Ca 3d": 0.21, "Au 5d": 0.062, "Sb 5s": 0.008, "Sb 5p": 0.43}}, "structure": {"cell": {"a": 16.183, "b": 4.492, "c": 11.906, "beta": 130.56}, "sites": [["Ca", "2a", 0, 0, 0], ["Ca", "4i", 0.1039, 0, 0.4081], ["Ca", "4i", 0.191, 0, 0.817], ["Au", "4i", 0.3629, 0, 0.7543], ["Sb", "2d", 0, 0.5, 0.5], ["Sb", "4i", 0.2569, 0, 0.3245], ["Sb", "4i", 0.4281, 0, 0.1339]], "relaxed_in": "r²SCAN+rVV10", "starting_structure": "a calculated one from the Alexandria database"}, "ground_state": {"method": "r²SCAN+rVV10", "program": "our DFT code", "energy_above_hull_meV_per_atom": 53, "magnetic_order": "none"}, "notes_on_the_results": {"notes": ["Within 1.5 eV of the Fermi level the density of states, per eV and atom and averaged over about 0.1 eV, is highest (0.83) at −1.40 eV. Within 1.5 eV of the Fermi level it is lowest (0.12) at +0.40 eV."]}, "run_times": {"this_property": ["Our DFT code, r²SCAN+rVV10 single point with density of states, 2 runs (12 atoms, 9×9×9 k-mesh, 16×16×16 k-mesh for the density of states): 12 to 13 min each on 16 vCPUs (AMD EPYC).", "Of these, the runs added for the analysis of the shells (methods run: r²SCAN+rVV10) used 3.2 vCPU-hours.", "Of these, the runs added for the analysis of the Fermi level (methods run: r²SCAN+rVV10) used 3.5 vCPU-hours.", "A calculation may also rest on runs that weren't added for it."]}}